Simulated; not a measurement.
{"formula": "Sr2AuN", "space_group": "R3m", "property": "refractive index and optical absorption", "method": {"name": "r²SCAN by independent particles, moved to HSE06's gap, without excitons, local fields, phonons or spin–orbit coupling", "program": "dft", "known_error": "In our tests on 54 crystals with direct gaps over 1.2 eV, it missed the refractive index measured below the gap by 3% on average, while Abbe numbers were about a quarter too high, and absorption near the edge was often only half the measured."}, "notes": ["If p, d or f levels of Au form a band edge, spin–orbit coupling mixes them, which can brighten a weak or forbidden transition, though not one that parity forbids, and can shrink the spread between polarisations.", "The onsets share the error of HSE06's gap. In our tests on 150 semiconductors to which it gave 1 to 4 eV, HSE06 missed the measured gap by 0.3 eV on average, and was up to about 1 eV too narrow in ionic ones.", "Coordinates of k are in the reciprocal axes of the conventional cell."], "caution": "Some of these results are doubtful; see the notes after them.", "values": {"refractive_index_at_long_wavelengths": 2.99, "electronic_permittivity": 8.95, "refractive_index_at_589_nm": 3.84, "refractive_index_at_589_nm_by_polarisation": {"across c": 3.62, "along c": 4.23}, "birefringence_at_long_wavelengths": 0.066, "birefringence_at_589_nm": 0.603, "abbe_number": null, "onset_of_direct_absorption_at_1_per_μm_eV": 1.33, "onset_above_band_gap_eV": 0.16, "onset_of_direct_absorption_at_10_per_μm_eV": 2.04, "direct_absorption_at_589_nm_per_μm": 12, "efficiency_of_an_ideal_solar_cell_0.5_μm_thick_by_direct_absorption_percent": 27.5}, "structure": {"cell": {"a": 3.865, "c": 22.417}, "sites": [["Sr", "3a", 0, 0, 0], ["Sr", "3a", 0, 0, 0.212], ["Au", "3a", 0, 0, 0.439], ["N", "3a", 0, 0, 0.6055]], "relaxed_in": "r²SCAN", "starting_structure": "a calculated one from the Alexandria database"}, "ground_state": {"method": "r²SCAN", "program": "dft", "energy_above_hull_meV_per_atom": 15, "magnetic_order": "none"}, "notes_on_the_results": {"notes": ["Every transition is moved up by 0.41 eV, which makes the least direct gap 1.29 eV, as in HSE06. The band gap in HSE06 is 1.17 eV, and without phonons nothing is absorbed between the two.", "The transition across r²SCAN's least direct gap, at the zone-boundary point k = (0, 0.5, 1), is weak: its Kane energy 2|p|²/m is 0.32 eV, as a mean over polarisations (0.47 across c and 0.01 along c). That is summed over the 2 transitions within about 0.03 eV of the lowest. The first transition at that point whose mean Kane energy is 1 eV or more lies 0.83 eV higher.", "Some polarisation reaches 1 per μm at 1.31 eV, and at 1.57 eV all of them do, a spread of 0.26 eV. By axis, it is first reached at 1.31 eV across c and 1.57 eV along c.", "Up to 8 eV, the mean ε₂, smoothed by 0.1 eV, has peaks of 16 at 3.2 eV, 5.1 at 4.6 eV and 4.9 at 6.6 eV.", "Light of 589 nm lies above the direct gap, so the index there is the real part of a complex one, which we haven't tested and which can change fast with the wavelength. The mean index rises by 0.2527 from 656 to 486 nm, for an Abbe number of 11.3, which doesn't count, since the crystal absorbs at or near those wavelengths.", "Sunlight (AM1.5G) offers 41.5 mA/cm² above the band gap of 1.17 eV, of which a film 500 nm thick on a mirror, with no reflection at its front, absorbs 34.3 by direct transitions. With only the radiative loss of a perfect absorber with that gap, a film's efficiency would be 27.5%.", "Spin–orbit coupling, which is left out, narrows the least direct gap by 0.09 eV, and may move the onsets by as much.", "The remaining notes are on the crystal's structure and ground state.", "Another structure of this formula, a measured one (COD 1510242) in space group Cmcm, lies 12 meV per atom below the crystal.", "At its size, the gap in r²SCAN is typically 20 to 40% too narrow, by our tests, and can be under half the real one."]}, "run_times": {"this_property": ["HSE06 single point with band energies (4 atoms, 196 k-points, bands at 3 k-points): 21 s on 16 vCPUs (AMD EPYC).", "r²SCAN single point with independent-particle optics (4 atoms, 432 k-points, 51 bands, k·p interpolation between the k-points): 30 s on 4 vCPUs (AMD EPYC).", "r²SCAN single point with independent-particle optics (4 atoms, 432 k-points, 1 k-point for the optics, 17 empty bands): 13 s on 4 vCPUs (AMD EPYC).", "Together these used 8.5 vCPU-minutes."]}}